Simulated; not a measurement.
{"title": "Co-reactant's ligand exchange, on amorphous Ta₂O₅ with 4.7 OH per nm²: first Ti(OiPr)₄ binds at O–H and loses OiPr as iPrOH; and in this step H₂O replaces the grafted group's OiPr with OH, releasing iPrOH", "sort": "co-reactant's ligand exchange", "process": "Steps of this sort occur in a co-reactant's half-cycle of atomic layer deposition. These molecules and this surface are one of many combinations that were calculated for comparison, and need not be a working process.", "equation": "O–Ti(OiPr)₃* + H₂O → O–Ti(OH)(OiPr)₂* + iPrOH", "notation": "A star marks what is bound to the surface. The atoms before a grafted atom count the surface's hydrogens that its ligands have taken, and it may be bonded to more. OiPr is isopropoxo.", "surface": "amorphous Ta₂O₅ with 4.7 OH per nm², carrying the product of O–H* + Ti(OiPr)₄ → O–Ti(OiPr)₃* + iPrOH. Its Ti atom is bonded to two O and one OH of the face's own", "molecules": ["Ti(OiPr)₄, tetraisopropoxotitanium (TTIP)", "H₂O, water", "iPrOH, isopropanol"], "series": [{"series": "on several surfaces: first Ti(OiPr)₄ binds at X–H and loses OiPr as iPrOH; and in this step H₂O replaces the grafted group's OiPr with OH, releasing iPrOH", "what_changes": "the surface", "here": "amorphous Ta₂O₅ with 4.7 OH per nm²"}, {"series": "on amorphous Ta₂O₅ with 4.7 OH per nm²: first TiL₄ binds at O–H and loses L as HL; and in this step H₂O replaces the grafted group's L with OH, releasing HL", "what_changes": "the ligand L", "here": "OiPr"}], "method": {"slab": "The slab was cut from a glass that the learned potential PET-MAD-S 1.6 quenched from the melt, and that r²SCAN+rVV10 relaxed to zero stress. Its lower part is held, and carries three split water molecules. That potential placed the water, and annealed the slab, and r²SCAN+rVV10 then chose among several forms. This is one patch of 1.3 nm² of one glass, whose sites differ from each other and from other patches'. For this record DFT relaxed all but the 49 held atoms of the slab's 135 (Ta₂₄TiC₉H₃₂O₆₉), in a periodic cell of 11.13 by 11.42 Å at 92° (1.27 nm²) that is 30 Å high.", "dft": "Plane-wave PAW DFT in our DFT code, with a cutoff of 540 eV (around which the plane waves fade out), the Γ point alone, Gaussian smearing of 0.01 eV and a dipole correction. Each gas is one molecule in a box, at the same cutoff. Structures were converged on r²SCAN+rVV10's own forces, to 0.03 eV/Å unless a doubt says otherwise, by our optimiser, in which a learned potential only chooses the next point. Each energy is then a single point with a search for lower electronic states, magnetic ones included. The values in HSE06-D3(BJ), rev-vdW-DF2, RPBE and ωB97M-V are such single points on r²SCAN+rVV10's structures, and not those methods' own minima or saddles. RPBE has no dispersion term, so can put a state that dispersion binds, as it does a large adsorbed molecule, far too high.", "search": "Paths were searched with the potential PET-MAD (PET-MAD-S 1.6, learned from r²SCAN without spin), with D3(BJ) added. From 12 choices of reacting atoms it relaxed 224 poses with the bonds half made, tried to climb from 32 of them to saddles, and drove the bonds from 20 other starts, and found 32 paths, repeats included. The choices were of these sorts: at the grafted Ti, with the molecule's hydrogen going straight to the OiPr; at the grafted Ti, with the molecule's proton passed on by an OH bonded to one Ta; at the grafted Ti, with the molecule's proton passed on by an OH bonded to one Ta and one Ti; at the grafted Ti, with the molecule's proton passed on by an OH bonded to two Ta. A second learned potential made 173 further searches for saddles and relaxed 200 poses of the adsorbed gas. The path that is given began as the second potential's proposal. 7 of the lowest paths were then tried in DFT. The record gives one that runs downhill from the gas if there is one, and otherwise the lowest, preferring those without side reactions. Each saddle has a negative curvature in DFT, and was followed down on both sides. A lower path, or another reaction altogether, may exist. Any barrier between the gas and the path's start wasn't searched for in DFT.", "zero_point_terms": "They are harmonic, from the vibrations of 14 atoms at and around the reacting bonds, with all the others held. Each is for r²SCAN+rVV10's own states, and needn't suit a method whose value is between others. None is given for a value whose free molecule isn't wholly among those atoms.", "warnings": "The optimiser's points go through the program's interface for dynamics, which can warn of a trajectory's energy whenever the search jumps to an unrelated structure. A real change of electronic state at a given structure shows against its single point, and is then listed as a doubt."}, "known_errors": ["This sort of step missed our check against measurements. Against 4 measured apparent activation energies, of silanes with silica's OH and of water with Al–CH₃, with zero-point terms added, r²SCAN+rVV10 was off by 0.27 eV on average (31% of their mean size), and too low in 2. On the same structures the error was 0.26 eV (30%) in HSE06-D3(BJ), 0.28 eV (33%) in rev-vdW-DF2, 0.48 eV (56%) in RPBE. Of 5 differences over 0.3 eV between those cases, r²SCAN+rVV10 had the right sign in 3, and was off by 0.45 eV (55%) on average. One reference was measured in supercritical CO₂, and one is our slope through two measured rates. No barrier of a metal precursor, or on a nitride, was checked. As a rough test of energies, one molecule's ligand exchanges in r²SCAN+rVV10 released this share of a whole cycle's measured heat, which includes the film's condensation: 72% for Al₂O₃.", "In 97 random steps of this kind, searched with one potential, a second search with twice the tries found a path more than 0.1 eV lower, or one with no barrier, in 16, where barriers averaged 0.9 eV. Three slower ones hadn't ended, and neither search can find a mechanism that wasn't among its routes.", "On our structures, mostly of non-metals, VASP's single points repeated 133 of r²SCAN+rVV10's barriers to 0.008 eV on average (1% of their mean size), and 159 reaction energies to 0.012 eV (1%). A finer k-mesh moved such values by under 0.01 eV on average (under 1%), and by 0.17 eV at most.", "Energies are electronic ones, extrapolated to no smearing, with no zero-point, thermal or entropy terms and no spin–orbit coupling. They hold for this slab and coverage, and the slab's size wasn't varied for this case."], "doubts": ["Some of these results are doubtful; see the notes after them."], "reacting_bonds": {"site_and_mechanism": "at the grafted Ti, with the molecule's proton passed on by an OH bonded to one Ta and one Ti", "bonds_to_form": ["Ti102–O136", "H137–O100", "H101–O106"], "bonds_to_break": ["O136–H137", "O100–H101"], "bonds_free_to_break_or_stay": ["Ti102–O106"]}, "outcome": "One saddle was found on the path. The path's largest rise is from the adsorbed complex to the products apart.", "values": [{"quantity": "barrier", "definition": "The energy of the saddle less that of the adsorbed complex. The path itself starts 0.34 eV above the latter, and no barrier between those two was calculated.", "eV": {"r²SCAN+rVV10": 0.92, "HSE06-D3(BJ)": 0.93, "rev-vdW-DF2": 0.8, "RPBE": 0.4, "ωB97M-V": 1.07}, "agreement": "The slab's 4 methods with dispersion span 0.27 eV, or 29% of r²SCAN+rVV10's value.", "zero_point_term_to_add_eV": {"r²SCAN+rVV10": -0.13}}, {"quantity": "saddle's energy from the gas", "definition": "The energy of the saddle less that of the reactants apart. It's negative where the saddle lies below the gas's level.", "eV": {"r²SCAN+rVV10": 0.18, "HSE06-D3(BJ)": 0.29, "rev-vdW-DF2": 0.19, "RPBE": 0.21, "ωB97M-V": 0.35}, "agreement": "The slab's 4 methods with dispersion agree on the sign, and span 0.17 eV, or 94% of r²SCAN+rVV10's value. RPBE, without dispersion, has the same sign as r²SCAN+rVV10.", "zero_point_term_to_add_eV": {"r²SCAN+rVV10": -0.01}}, {"quantity": "reverse barrier", "definition": "The energy of the saddle less that of the path's end.", "eV": {"r²SCAN+rVV10": 0.04, "HSE06-D3(BJ)": 0.05, "rev-vdW-DF2": 0.03, "RPBE": 0.05, "ωB97M-V": 0.09}, "agreement": "The slab's 4 methods with dispersion span 0.06 eV.", "zero_point_term_to_add_eV": {"r²SCAN+rVV10": -0.09}}, {"quantity": "largest rise", "definition": "Each method's own largest rise from one state to a later one, between the reactants and the products, among the states that it calculated. In r²SCAN+rVV10 it's from the adsorbed complex to the products apart.", "eV": {"r²SCAN+rVV10": 1.79, "HSE06-D3(BJ)": 1.7, "rev-vdW-DF2": 1.57, "RPBE": 0.4, "ωB97M-V": 1.86}, "agreement": "The slab's 4 methods with dispersion span 0.29 eV, or 16% of r²SCAN+rVV10's value."}, {"quantity": "adsorption energy", "definition": "The energy of the adsorbed complex less that of the reactants apart. It's negative where the gas binds, before it reacts. Only places near the reacting sites were searched.", "eV": {"r²SCAN+rVV10": -0.74, "HSE06-D3(BJ)": -0.64, "rev-vdW-DF2": -0.62, "RPBE": -0.18, "ωB97M-V": -0.73}, "agreement": "The slab's 4 methods with dispersion agree on the sign, and span 0.12 eV, or 16% of r²SCAN+rVV10's value. RPBE, without dispersion, has the same sign as r²SCAN+rVV10.", "zero_point_term_to_add_eV": {"r²SCAN+rVV10": 0.12}}, {"quantity": "reaction energy", "definition": "The energy of the products apart less that of the reactants apart. It's negative where the step releases energy. The surface after was relaxed from this path's end, and may not be in its lowest form.", "eV": {"r²SCAN+rVV10": 1.05, "HSE06-D3(BJ)": 1.06, "rev-vdW-DF2": 0.95, "RPBE": 0.0, "ωB97M-V": 1.14}, "agreement": "The slab's 4 methods with dispersion agree on the sign, and span 0.19 eV, or 18% of r²SCAN+rVV10's value."}, {"quantity": "reaction energy to the lowest product found", "definition": "The same equation's energy, to the lowest product of a separate search over sites and conformers, which a learned potential proposed and DFT relaxed. No path to that product was calculated. This case's series take this value. Its route or site, before it relaxed: at the grafted Ti, with the molecule's hydrogen going straight to the OiPr. In it Ti102 is bonded to O128, O106, O136, O100, O84 and O64; O136 is bonded to H138 and Ti102.", "eV": {"r²SCAN+rVV10": 0.12, "HSE06-D3(BJ)": 0.16, "rev-vdW-DF2": 0.09, "RPBE": -0.4, "ωB97M-V": 0.15}, "agreement": "The slab's 4 methods with dispersion agree on the sign, and span 0.07 eV, or 58% of r²SCAN+rVV10's value. RPBE, without dispersion, has the opposite sign to r²SCAN+rVV10."}, {"quantity": "reaction energy before anything leaves", "definition": "The energy of the path's end less that of the reactants apart.", "eV": {"r²SCAN+rVV10": 0.15, "HSE06-D3(BJ)": 0.24, "rev-vdW-DF2": 0.15, "RPBE": 0.16, "ωB97M-V": 0.25}, "agreement": "The slab's 4 methods with dispersion agree on the sign, and span 0.10 eV, or 67% of r²SCAN+rVV10's value. RPBE, without dispersion, has the same sign as r²SCAN+rVV10.", "zero_point_term_to_add_eV": {"r²SCAN+rVV10": 0.07}}, {"quantity": "desorption energy of what leaves", "definition": "The energy of the products apart less that of the path's end. It includes the surface's relaxation afterwards, and no barrier to it was searched for.", "eV": {"r²SCAN+rVV10": 0.91, "HSE06-D3(BJ)": 0.81, "rev-vdW-DF2": 0.8, "RPBE": -0.16, "ωB97M-V": 0.88}, "agreement": "The slab's 4 methods with dispersion agree on the sign, and span 0.11 eV, or 12% of r²SCAN+rVV10's value. RPBE, without dispersion, has the opposite sign to r²SCAN+rVV10."}], "rate_constants": {"about": "log₁₀ of rates in s⁻¹ over one saddle at one site, by harmonic transition-state theory. Each takes its method's energies, and r²SCAN+rVV10's quantum vibrations of the atoms that the zero-point terms cover, with those under 50 cm⁻¹ raised to that. The spread is that of the methods with dispersion. It isn't the whole error, since tunnelling, other paths, anharmonic motion and the other atoms' entropy are left out. None is given where a barrier is too low for the theory, or from a molecule that the method binds by under 3kT. They haven't been checked against measurements, and aren't rates of growth or etching.", "tables": [{"of": "From the gas over the saddle. It's for a free site and an ideal gas at 1 Torr, and holds while adsorbed molecules mostly desorb again. None is given where they would mostly fill the site. The products lie above this saddle, so the whole step can be far slower.", "rates": [{"celsius": 100, "log10_per_second": {"r²SCAN+rVV10": 0.0, "HSE06-D3(BJ)": -1.5, "rev-vdW-DF2": 0.0, "RPBE": -0.4, "ωB97M-V": -2.2}, "spread_in_decades": 2.2}, {"celsius": 200, "log10_per_second": {"r²SCAN+rVV10": 0.4, "HSE06-D3(BJ)": -0.8, "rev-vdW-DF2": 0.4, "RPBE": 0.1, "ωB97M-V": -1.4}, "spread_in_decades": 1.8}, {"celsius": 300, "log10_per_second": {"r²SCAN+rVV10": 0.7, "HSE06-D3(BJ)": -0.3, "rev-vdW-DF2": 0.7, "RPBE": 0.4, "ωB97M-V": -0.8}, "spread_in_decades": 1.5}, {"celsius": 400, "log10_per_second": {"r²SCAN+rVV10": 0.9, "HSE06-D3(BJ)": 0.1, "rev-vdW-DF2": 0.9, "RPBE": 0.7, "ωB97M-V": -0.3}, "spread_in_decades": 1.2}]}, {"of": "From the adsorbed complex over the saddle. The molecule can desorb instead, so this doesn't rank gases by how readily they react. The products lie above this saddle, so the whole step can be far slower.", "rates": [{"celsius": 100, "log10_per_second": {"r²SCAN+rVV10": 1.8, "HSE06-D3(BJ)": 1.6, "rev-vdW-DF2": 3.4, "RPBE": null, "ωB97M-V": -0.2}, "spread_in_decades": 3.6}, {"celsius": 200, "log10_per_second": {"r²SCAN+rVV10": 4.0, "HSE06-D3(BJ)": 3.9, "rev-vdW-DF2": 5.3, "RPBE": null, "ωB97M-V": 2.4}, "spread_in_decades": 2.9}, {"celsius": 300, "log10_per_second": {"r²SCAN+rVV10": 5.5, "HSE06-D3(BJ)": 5.4, "rev-vdW-DF2": 6.6, "RPBE": null, "ωB97M-V": 4.2}, "spread_in_decades": 2.4}, {"celsius": 400, "log10_per_second": {"r²SCAN+rVV10": 6.5, "HSE06-D3(BJ)": 6.5, "rev-vdW-DF2": 7.4, "RPBE": null, "ωB97M-V": 5.4}, "spread_in_decades": 2.0}]}]}, "states": {"about": "All of these are r²SCAN+rVV10's, unless a key names another method. An atom's number is its place in the cell, and a bonded neighbour is any atom within about 1.3 times the sum of the covalent radii, which at a saddle can be a mere contact. Energies count from the surface before the step, with any arriving gas far away. An imaginary wavenumber is from DFT's curvature along a direction that the optimiser's model gave, so its size is a lower limit. Stiff vibrations are the harmonic ones above 1300 cm⁻¹, of the atoms around the reacting bonds alone. A slab's gap and edges are those of the whole thin slab at its k-points, surface states and underside included, so they aren't the material's own. Where a molecule has no bound empty level, its LUMO is a state of its box. The dipole is the whole cell's, and is positive where its positive end is on top.", "in_order": [{"state": "the surface before the step", "is": "a minimum", "lengths_Å": {"H101–O106": 2.91, "O100–H101": 0.98, "Ti102–O106": 1.85}, "stiff_vibrations_per_cm": [1354, 2966, 3555], "bonded_neighbours_Å": {"O100": "H101 0.98, Ta83 2.06, Ti102 2.15", "H101": "O100 0.98", "Ti102": "O128 1.82, O117 1.83, O106 1.85, O84 2.13, O100 2.15, O64 2.23", "O106": "C104 1.43, Ti102 1.85"}, "bader_charges_e": {"O100": -1.26, "H101": 0.62, "Ti102": 2.32, "O106": -1.14}, "gap_eV": {"r²SCAN+rVV10": 3.7, "HSE06-D3(BJ)": 4.77}, "band_edges_from_the_vacuum_eV": {"r²SCAN+rVV10": {"highest_filled": -6.54, "lowest_empty": -2.84}, "HSE06-D3(BJ)": {"highest_filled": -7.32, "lowest_empty": -2.56}}, "dipole_e_Å": 0.4}, {"state": "the arriving gas", "is": "a molecule of H₂O", "lengths_Å": {"O136–H137": 0.96}, "stiff_vibrations_per_cm": [1642, 3811, 3913], "bonded_neighbours_Å": {"O136": "H137 0.96, H138 0.96", "H137": "O136 0.96"}, "bader_charges_e": {"O136": -1.13, "H137": 0.57}, "homo_lumo_gap_eV": {"r²SCAN+rVV10": 7.22, "HSE06-D3(BJ)": 7.97}}, {"state": "the adsorbed complex", "is": "a minimum off the path, the lowest that was found with the gas whole, which may lie at another site", "energy_eV": -0.74, "lengths_Å": {"O136–H137": 0.97, "O136–Ta72": 2.36, "H138–Ta72": 2.78}, "stiff_vibrations_per_cm": [1356, 1609, 2973, 3556, 3724, 3828], "bonded_neighbours_Å": {"Ta72": "O82 1.89, O66 1.90, O68 1.90, O56 1.93, O63 2.15, O136 2.36", "O136": "H138 0.97, H137 0.97, Ta72 2.36", "H137": "O136 0.97", "H138": "O136 0.97"}, "bader_charges_e": {"Ta72": 3.02, "O136": -1.17, "H137": 0.62, "H138": 0.61, "sum over the atoms from the gas": 0.06}, "gap_eV": {"r²SCAN+rVV10": 3.73, "HSE06-D3(BJ)": 4.82}, "dipole_e_Å": 0.54, "other_bonds_since_the_reactants": "Ta72–O136 formed"}, {"state": "the path's start", "is": "a minimum", "energy_eV": -0.4, "lengths_Å": {"Ti102–O136": 2.21, "H137–O100": 1.61, "H101–O106": 3.32, "O136–H137": 1.0, "O100–H101": 0.98, "Ti102–O106": 1.78}, "other_bonds_since_the_reactants": "O94–Ti102 formed, and O64–Ti102 and O100–Ti102 parted"}, {"state": "the saddle", "is": "a saddle", "energy_eV": 0.18, "lengths_Å": {"Ti102–O136": 1.92, "H137–O100": 0.99, "H101–O106": 1.18, "O136–H137": 1.77, "O100–H101": 1.23, "Ti102–O106": 1.98}, "angles_deg": {"H137–O136–Ti102": 101, "O106–Ti102–O136": 88, "O136–H137–O100": 143, "H101–O100–H137": 94, "O100–H101–O106": 165, "Ti102–O106–H101": 102}, "imaginary_wavenumber_per_cm": 374, "stiff_vibrations_per_cm": [1302, 1346, 1467, 1620, 2966, 3335, 3843], "bonded_neighbours_Å": {"O100": "H137 0.99, H101 1.23, Ta83 2.05", "H101": "O106 1.18, O100 1.23", "Ti102": "O128 1.80, O117 1.90, O136 1.92, O106 1.98, O94 2.09, O84 2.27", "O106": "H101 1.18, C104 1.44, Ti102 1.98", "O136": "H138 0.96, Ti102 1.92", "H137": "O100 0.99"}, "bader_charges_e": {"O100": -1.25, "H101": 0.63, "Ti102": 2.35, "O106": -1.18, "O136": -1.19, "H137": 0.63}, "gap_eV": {"r²SCAN+rVV10": 3.73, "HSE06-D3(BJ)": 4.84}, "dipole_e_Å": 0.7, "other_bonds_since_the_reactants": "O94–Ti102 formed, and O64–Ti102 and O100–Ti102 parted"}, {"state": "the path's end", "is": "a minimum", "energy_eV": 0.15, "lengths_Å": {"Ti102–O136": 1.93, "H137–O100": 0.99, "H101–O106": 1.02, "O136–H137": 1.7, "O100–H101": 1.52, "Ti102–O106": 2.08}, "stiff_vibrations_per_cm": [1304, 1340, 1520, 2642, 2989, 3229, 3838], "bonded_neighbours_Å": {"O100": "H137 0.99, Ta83 1.97", "H101": "O106 1.02", "Ti102": "O128 1.81, O117 1.88, O136 1.93, O94 2.04, O106 2.08, O84 2.20", "O106": "H101 1.02, C104 1.46, Ti102 2.08", "O136": "H138 0.96, Ti102 1.93", "H137": "O100 0.99"}, "bader_charges_e": {"O100": -1.25, "H101": 0.64, "Ti102": 2.35, "O106": -1.19, "O136": -1.2, "H137": 0.63}, "gap_eV": {"r²SCAN+rVV10": 3.53, "HSE06-D3(BJ)": 4.78}, "dipole_e_Å": 0.82, "other_bonds_since_the_reactants": "O94–Ti102 formed, and O64–Ti102 and O100–Ti102 parted"}, {"state": "the surface after the step", "is": "a minimum", "lengths_Å": {"Ti102–O136": 1.86, "H137–O100": 0.98, "O136–H137": 1.62}, "stiff_vibrations_per_cm": [3326, 3862], "bonded_neighbours_Å": {"O100": "H137 0.98, Ta83 1.92", "Ti102": "O117 1.81, O128 1.82, O136 1.86, O94 1.99, O84 2.05", "O136": "H138 0.96, Ti102 1.86", "H137": "O100 0.98"}, "bader_charges_e": {"O100": -1.25, "Ti102": 2.31, "O136": -1.18, "H137": 0.65}, "gap_eV": {"r²SCAN+rVV10": 3.44, "HSE06-D3(BJ)": 4.7}, "band_edges_from_the_vacuum_eV": {"r²SCAN+rVV10": {"highest_filled": -5.66, "lowest_empty": -2.22}, "HSE06-D3(BJ)": {"highest_filled": -6.44, "lowest_empty": -1.74}}, "dipole_e_Å": 1.03, "other_bonds_since_the_reactants": "O94–Ti102 formed, and O64–Ti102 and O100–Ti102 parted"}, {"state": "the leaving gas", "is": "a molecule of C₃H₈O", "lengths_Å": {"H101–O106": 0.96}, "stiff_vibrations_per_cm": [1339, 1391, 2949, 3810], "bonded_neighbours_Å": {"H101": "O106 0.96", "O106": "H101 0.96, C104 1.43"}, "bader_charges_e": {"H101": 0.55, "O106": -1.11}, "homo_lumo_gap_eV": {"r²SCAN+rVV10": 6.3, "HSE06-D3(BJ)": 6.89}}]}, "structures": {"about": "Positions in Å of the reacting groups and the atoms that hold them, with the vacuum along +z. The slab is periodic in its plane, so two bonded atoms may be printed a cell apart. The minima and saddles are r²SCAN+rVV10's.", "the path's start": "Ta83 4.11 8.57 15.16; O84 5.35 9.71 16.29; O94 5.91 11.43 17.96; O100 3.20 7.90 16.77; H101 2.77 7.03 16.72; Ti102 5.91 9.33 18.39; C103 4.95 5.29 18.24; C104 4.76 6.54 19.07; C105 5.17 6.35 20.52; O106 5.50 7.60 18.51; H107 4.65 5.45 17.21; H108 6.00 4.99 18.26; H109 4.35 4.47 18.65; H110 3.70 6.83 19.04; H111 6.22 6.06 20.59; H112 5.03 7.28 21.09; H113 4.57 5.57 20.99; O117 7.74 9.22 18.02; O128 6.08 9.76 20.13; O136 3.74 9.64 18.60; H137 3.37 8.94 17.99; H138 3.47 10.49 18.22", "the saddle": "Ta83 4.09 8.64 15.11; O84 5.39 9.78 16.24; O94 6.05 11.50 17.97; O100 3.34 8.07 16.93; H101 4.29 7.68 17.61; Ti102 5.79 9.48 18.46; C103 4.29 5.41 18.66; C104 4.99 6.59 19.32; C105 6.30 6.18 19.95; O106 5.23 7.59 18.31; H107 3.36 5.71 18.18; H108 4.94 4.98 17.89; H109 4.07 4.64 19.40; H110 4.33 7.03 20.08; H111 6.94 5.70 19.21; H112 6.82 7.05 20.36; H113 6.12 5.47 20.76; O117 7.64 9.21 18.05; O128 6.13 9.57 20.22; O136 3.94 9.95 18.67; H137 3.18 8.86 17.51; H138 3.69 10.88 18.58", "the path's end": "Ta83 4.06 8.63 15.16; O84 5.40 9.80 16.28; O94 6.06 11.51 17.99; O100 3.35 8.07 16.90; H101 4.55 7.53 17.66; Ti102 5.86 9.53 18.42; C103 4.33 5.40 18.75; C104 5.07 6.57 19.35; C105 6.37 6.17 20.00; O106 5.36 7.51 18.28; H107 3.41 5.71 18.24; H108 4.96 4.89 18.02; H109 4.06 4.69 19.53; H110 4.42 7.10 20.07; H111 6.99 5.63 19.29; H112 6.91 7.05 20.36; H113 6.17 5.51 20.85; O117 7.68 9.18 18.05; O128 6.21 9.60 20.18; O136 3.98 9.82 18.73; H137 3.28 8.79 17.58; H138 3.64 10.72 18.64"}, "notes_on_the_results": {"doubts": ["In the adsorbed complex, from which the barrier counts, the gas is bonded to Ta72 and not to the reacting site. It binds there by 0.74 eV in r²SCAN+rVV10, so much of that value may be its release, and not the reaction's own barrier.", "This path's product lies 0.9 eV above the lowest that was found in r²SCAN+rVV10, so the rise to it is this path's alone, and the step's may be far lower."]}, "run_times": ["search for the lowest product with the learned potential PET-MAD and D3(BJ), 2 runs (138 to 147 atoms): 574 to 746 s each on 16 vCPUs (AMD EPYC, Intel Xeon).", "first guesses at the step's saddles with the learned potential PET-MAD and D3(BJ), 2 runs (138 to 147 atoms): 545 to 751 s each on 16 vCPUs (AMD EPYC, Intel Xeon).", "relaxations with a learned potential, and not DFT, 3 runs (126 to 138 atoms): 42 to 85 s each on one shared H100.", "checks of the proposed structures with the learned potential PET-MAD and D3(BJ), 3 runs (138 to 147 atoms): 126 to 697 s each on 8 vCPUs (AMD EPYC).", "r²SCAN+rVV10 relaxation in our DFT code, with the learned potential PET-MAD choosing the steps, 16 runs (102 to 138 atoms): 70 to 297 s each on 16 vCPUs (AMD EPYC, Intel Xeon).", "r²SCAN+rVV10 single point in our DFT code, with a search for lower electronic states, 19 runs (102 to 138 atoms): 96 to 347 s each on 16 vCPUs (AMD EPYC, Intel Xeon).", "r²SCAN+rVV10 relaxation of a molecule in our DFT code, with the learned potential PET-MAD choosing the steps (45 atoms): 53 s on 16 vCPUs (AMD EPYC).", "r²SCAN+rVV10 single point of a molecule in our DFT code, with a search for lower electronic states (45 atoms): 74 s on 16 vCPUs (AMD EPYC).", "search for the step's paths with the learned potential PET-MAD and D3(BJ) (138 atoms): 6,231 s on 16 vCPUs (Intel Xeon).", "searches for saddles and their ends with a learned potential, and not DFT, 3 runs (138 atoms): 43 to 663 s each on one shared H100.", "turning groups about their bonds, with no energies: 4 s on 4 vCPUs (AMD EPYC).", "r²SCAN+rVV10 relaxation of a molecule in our DFT code, with the learned potential PET-MAD choosing the steps, 3 runs (3 to 12 atoms): 12 to 90 s each on 8 vCPUs (AMD EPYC, Intel Xeon).", "r²SCAN+rVV10 single point of a molecule in our DFT code, with a search for lower electronic states, 3 runs (3 to 12 atoms): 15 to 54 s each on 8 vCPUs (AMD EPYC, Intel Xeon).", "r²SCAN+rVV10 search for saddles and their ends in our DFT code, with the learned potential PET-MAD choosing the steps (138 atoms): 2,165 s on 16 vCPUs (AMD EPYC).", "rev-vdW-DF2 single point in our DFT code, with a search for lower electronic states, 2 runs (126 to 135 atoms): 101 to 151 s each on 16 vCPUs (AMD EPYC, Intel Xeon).", "RPBE single point in our DFT code, with a search for lower electronic states, 2 runs (126 to 135 atoms): 52 to 74 s each on 16 vCPUs (AMD EPYC, Intel Xeon).", "HSE06-D3(BJ) single point in our DFT code, with a search for lower electronic states, 2 runs (126 to 135 atoms): 678 to 867 s each on 16 vCPUs (AMD EPYC).", "ωB97M-V single point in our DFT code, with a search for lower electronic states, 2 runs (126 to 135 atoms): 1,591 to 1,801 s each on 16 vCPUs (AMD EPYC).", "rev-vdW-DF2 single point of a molecule in our DFT code, with a search for lower electronic states, 2 runs (3 to 12 atoms): 11 to 68 s each on 8 vCPUs (AMD EPYC, Intel Xeon).", "RPBE single point of a molecule in our DFT code, with a search for lower electronic states, 2 runs (3 to 12 atoms): 6 to 19 s each on 8 vCPUs (AMD EPYC).", "HSE06-D3(BJ) single point of a molecule in our DFT code, with a search for lower electronic states, 2 runs (3 to 12 atoms): 12 to 36 s each on 8 vCPUs (AMD EPYC).", "ωB97M-V single point of a molecule in our DFT code, with a search for lower electronic states, 2 runs (3 to 12 atoms): 34 to 80 s each on 8 vCPUs (AMD EPYC).", "rev-vdW-DF2 single points on 4 structures in our DFT code, with a search for lower electronic states (138 atoms): 837 s on 16 vCPUs (Intel Xeon).", "RPBE single points on 4 structures in our DFT code, with a search for lower electronic states (138 atoms): 205 s on 16 vCPUs (AMD EPYC).", "HSE06-D3(BJ) single points on 4 structures in our DFT code, with a search for lower electronic states (138 atoms): 5,806 s on 16 vCPUs (Intel Xeon).", "ωB97M-V single points on 4 structures in our DFT code, with a search for lower electronic states (138 atoms): 6,700 s on 16 vCPUs (AMD EPYC).", "r²SCAN+rVV10 force constants by finite differences in our DFT code, 5 runs (126 to 138 atoms): 826 to 1,429 s each on 16 vCPUs (AMD EPYC, Intel Xeon).", "r²SCAN+rVV10 force constants by finite differences in our DFT code, 2 runs (3 to 12 atoms): 35 to 109 s each on 8 vCPUs (AMD EPYC)."]}